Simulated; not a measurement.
{"formula": "YBSe3", "space_group": "P2_1/c", "property": "Bader charges", "method": {"name": "r²SCAN, with Bader's analysis of the density", "program": "our DFT code", "known_error": "In our tests on over 100 crystals, our DFT code's and VASP's mean charges of an element differed by 0.01 e in the median, and by about 0.3 e at most, in perchlorates, where our DFT code's match a calculation with all the electrons."}, "notes": ["A Bader charge is not an oxidation state: in a salt it's usually smaller, and in an alloy it also counts how the atoms share the space.", "Our own script averages the atoms' charges, and gives any maximum of the density on a bond between two like atoms of a non-metal or metalloid to those atoms.", "The remaining notes are on the crystal's structure and ground state.", "The gap in r²SCAN is typically 20 to 30% too narrow, by our tests."], "values": {"mean_charges_e": {"Y": 1.99, "B": 0.9, "Se": -0.96}, "mean_basin_volumes_Å3": {"Y": 15.6, "B": 7.3, "Se": 29.8}}, "structure": {"cell": {"a": 6.595, "b": 7.453, "c": 10.997, "beta": 123.95}, "sites": [["Y", "4e", 0.2046, 0.1284, 0.2469], ["B", "4e", 0.1975, 0.65, 0.0933], ["Se", "4e", 0.0671, 0.1955, 0.9327], ["Se", "4e", 0.2737, 0.6873, 0.9474], ["Se", "4e", 0.3929, 0.0091, 0.7592]], "relaxed_in": "r²SCAN", "starting_structure": "a calculated one from the Alexandria database"}, "ground_state": {"method": "r²SCAN", "program": "our DFT code", "energy_above_hull_meV_per_atom": 80, "magnetic_order": "none"}, "run_times": {"this_property": ["Our DFT code, r²SCAN single point with Bader charges (20 atoms, 96 k-points): 22 s on 16 vCPUs (Intel Xeon)."]}}